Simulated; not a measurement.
{"formula": "C12H32Br2NiO4S6", "space_group": "P-1", "property": "orbital make-up of the electronic states", "method": {"name": "r²SCAN+rVV10, with Löwdin's projections of the states", "program": "our DFT code", "known_error": "In our tests on 61 crystals, our DFT code and VASP agreed within 0.05 eV on a centre and 1 point on a share nine times in ten, but another choice of orbitals often changes a share by 10 to 60% of itself, and typically moves a centre by 0.1 eV, or by 0.3 for an early metal's d and 0.7 for a metal's p."}, "notes": ["Our DFT code projects the states on free atoms' orbitals, made orthogonal by Löwdin's method, and our own script averages over energy, so counts and shares are approximate.", "A shell's centre is the mean energy of the middle 80% of its filled states, over all its element's atoms, and its marks are the means around their 10% and 90% points. Its count includes its share of the bonds, so a formally empty shell has one too.", "Energies are from the valence-band top, and states are counted down to −12 eV. A shell may have gaps between its marks, so its centre is a mean and needn't be a level. Weight in a distant band can pull a mark far out, and the centre too.", "The shares of the highest filled and the lowest empty state are means over any states that are degenerate with them. Those within 0.3 eV can differ, since a flatter band nearby can outweigh that state.", "The rest of the states lies in shells that aren't named, such as most elements' outer s, or in no orbital, as between the atoms. Most metals' empty p shells aren't projected on, so their neighbours' counts and shares take in part of that weight.", "These states are calculated without spin–orbit coupling, which would split Br 4p.", "The remaining notes are on the crystal's structure and ground state.", "Without a U, the gap in r²SCAN+rVV10 of a compound with moments on an open d shell can be several times too narrow.", "r²SCAN+rVV10 can choose the wrong magnetic order, or give one to a crystal that really has none."], "caution": "Some of these results are doubtful; see the notes after them.", "structure": {"cell": {"a": 7.515, "b": 8.846, "c": 9.045, "alpha": 94.29, "beta": 102.78, "gamma": 107.53}, "sites": [["Ni", "1a", 0, 0, 0], ["H", "2i", 0.0631, 0.2999, 0.3399], ["H", "2i", 0.0671, 0.6176, 0.3791], ["H", "2i", 0.1353, 0.5947, 0.851], ["H", "2i", 0.1695, 0.071, 0.482], ["H", "2i", 0.1802, 0.7799, 0.6592], ["H", "2i", 0.168, 0.9101, 0.3519], ["H", "2i", 0.2289, 0.5642, 0.4776], ["H", "2i", 0.2414, 0.4185, 0.2067], ["H", "2i", 0.2738, 0.503, 0.0423], ["H", "2i", 0.2906, 0.7901, 0.9394], ["H", "2i", 0.3543, 0.2717, 0.3533], ["H", "2i", 0.3852, 0.2879, 0.9465], ["H", "2i", 0.3629, 0.7509, 0.3029], ["H", "2i", 0.4334, 0.204, 0.7181], ["H", "2i", 0.4707, 0.1272, 0.3907], ["H", "2i", 0.5256, 0.3821, 0.1344], ["C", "2i", 0.0777, 0.7785, 0.7285], ["C", "2i", 0.1427, 0.7194, 0.8775], ["C", "2i", 0.1671, 0.0337, 0.3634], ["C", "2i", 0.2381, 0.3892, 0.0867], ["C", "2i", 0.3413, 0.1462, 0.3241], ["C", "2i", 0.3823, 0.3067, 0.0667], ["O", "2i", 0.2014, 0.6223, 0.3924], ["O", "2i", 0.4517, 0.8273, 0.2581], ["S", "2i", 0.0067, 0.7316, 0.0174], ["S", "2i", 0.0669, 0.981, 0.7581], ["S", "2i", 0.3369, 0.1087, 0.1219], ["Br", "2i", 0.2472, 0.3895, 0.6536]], "relaxed_in": "r²SCAN+rVV10", "starting_structure": "a measured one from the Crystallography Open Database"}, "values": {"filled_shells": {"Ni 3d": {"electrons_per_atom": 8.5, "centre_eV": -2.33, "lower_mark_eV": -4.4, "upper_mark_eV": -1.1}, "H 1s": {"electrons_per_atom": 0.6, "centre_eV": -6.35, "lower_mark_eV": -10.1, "upper_mark_eV": -3.4}, "C 2p": {"electrons_per_atom": 3.0, "centre_eV": -5.93, "lower_mark_eV": -8.6, "upper_mark_eV": -3.4}, "O 2p": {"electrons_per_atom": 5.0, "centre_eV": -4.32, "lower_mark_eV": -8.1, "upper_mark_eV": -1.8}, "S 3p": {"electrons_per_atom": 3.9, "centre_eV": -3.78, "lower_mark_eV": -7.6, "upper_mark_eV": -1.2}, "Br 4p": {"electrons_per_atom": 5.7, "centre_eV": -1.28, "lower_mark_eV": -2.2, "upper_mark_eV": -1.1}}, "shares_within_0.3_eV_of_the_valence_band_top_percent": {"S 3p": 65, "Ni 3d": 24, "C 2p": 4, "H 1s": 3, "Br 4p": 1, "the rest": 3}, "shares_within_0.3_eV_of_the_conduction_band_bottom_percent": {"Ni 3d": 61, "S 3p": 30, "C 2p": 2, "H 1s": 1, "the rest": 5}, "shares_of_the_highest_filled_state_percent": {"S 3p": 64, "Ni 3d": 23, "C 2p": 4, "H 1s": 3, "Br 4p": 3, "the rest": 3}, "shares_of_the_lowest_empty_state_percent": {"Ni 3d": 62, "S 3p": 30, "C 2p": 2, "H 1s": 1, "the rest": 5}}, "ground_state": {"method": "r²SCAN+rVV10", "program": "our DFT code", "energy_above_hull_meV_per_atom": 55, "magnetic_order": "antiferromagnetic"}, "notes_on_the_results": {"notes": ["What a shell has below the lowest energy that is counted, as in the 2s bands of N, O and F, is left out, so its count can be short. That limit may run through a band here, so the marks and centres of H 1s may depend on it.", "The remaining notes are on the crystal's structure and ground state.", "The spins lie 7.5 Å or more apart and hardly couple, so they would be paramagnetic at all but the lowest temperatures."]}, "run_times": {"this_property": ["Our DFT code, r²SCAN+rVV10 single point with density of states (114 atoms, 3×3×3 k-mesh, 180-point k-mesh for the density of states, spin-polarised): 16 min on 16 vCPUs (AMD EPYC)."]}}